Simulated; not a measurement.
{"formula": "Cu3POSe3", "space_group": "Cm", "property": "lattice thermal conductivity", "of": {"temperature_K": 300}, "method": {"name": "the phonons' Boltzmann equation with three-phonon, four-phonon and isotope scattering, and wave-like tunnelling between branches, on forces from r²SCAN", "program": "The DFT code, phono3py 4.13 and FourPhonon 1.3, with our own scripts for the force constants", "known_error": "In our tests near 300 K, some in PBEsol, crystals that were too anharmonic for this method or had imaginary modes came out at 0.3 to 4 times the measured value."}, "notes": ["The crystal is taken as perfectly ordered, and any mixing of its elements on one kind of site, as in a solid solution, would usually lower the conductivity, and greatly if their masses differ widely.", "An element's sites are numbered in the order in which the structure lists them.", "Wavevectors q are in the reciprocal axes of the conventional cell.", "The remaining notes are on the crystal's structure and ground state.", "r²SCAN binds monovalent Cu in oxides too weakly against divalent Cu and the metal, by about 0.1 eV for each Cu atom in our test against measurement. So it makes Cu₂O unstable against CuO and Cu, though the real one is stable.", "r²SCAN puts Cu's and Ag's filled d levels too high, so such a compound's gap is typically 0.6 to 1.1 eV too narrow, and can close."], "caution": "Some of these results are doubtful; see the notes after them.", "values": {"conductivity_W_per_m_K": null}, "structure": {"cell": {"a": 8.215, "b": 7.454, "c": 6.353, "beta": 129.07}, "sites": [["Cu", "2a", 0, 0, 0], ["Cu", "4b", 0.1694, 0.282, 0.5932], ["P", "2a", 0.6441, 0, 0.1264], ["O", "2a", 0.5835, 0, 0.31], ["Se", "2a", 0.9981, 0, 0.364], ["Se", "4b", 0.0346, 0.264, 0.8372]], "relaxed_in": "r²SCAN", "starting_structure": "a calculated one from the Open Quantum Materials Database"}, "ground_state": {"method": "r²SCAN", "program": "dft", "energy_above_hull_meV_per_atom": 122, "magnetic_order": "none"}, "notes_on_the_results": {"notes": ["The conductivity isn't settled, since the calculation gives its phonons a mean width of 12.0% of their frequencies, which is too wide for the method, whose limit is 8%. That width may be the method's error, since the crystal has stiff bonds, with phonons up to 1017 cm⁻¹, and where such bonds swing, as in a molecular ion, this method can overstate four-phonon scattering. Without four-phonon scattering, whose calculated rates are unsure once they are so high, the mean width would be 6.9%. The fitted force constants give no imaginary phonon.", "The solution itself came to 0.55 W/(m K), as a mean over directions. That and the figures below may be far off, and count as no values. In our tests, crystals that were too anharmonic mostly came out at 0.4 to 0.9 times their measured conductivities, but CuI at 4 times. The force constants were fitted to the forces in 178 randomly displaced supercells, with Born charges found by perturbation theory with r²SCAN.", "By direction, the solution came to 0.50 W/(m K) along a, 0.59 along b and 0.56 along c, and its principal values are 0.49, 0.57 and 0.59. The lowest lies 12° from the normal to b and c.", "The heat capacity is 1.97 MJ/(m³ K). In displacements as large as classical thermal motion's, the cubic forces are 21% of the harmonic ones. The strongest bonds set that figure, which says little of a loosely held atom. Over all the modes, most of which carry little heat, the phonons' widths are on average 12.0% of their frequencies, and would be 6.9% without four-phonon scattering. Four-phonon collisions make 39% of the scattering of those that carry the heat.", "Half of the heat is carried by phonons below 30 cm⁻¹, and nine tenths below 400, in a spectrum that reaches 1017 and whose widest gap runs from 431 to 998. Half is carried by free paths of over 6.8 nm, in modes that hold 0.47% of the heat capacity. Half is carried by phonons that are faster than 2.0 km/s, and half by those that live longer than 2.9 ps. These medians follow whichever modes still carry the heat, so more scattering can raise them.", "By frequency, in steps of 50 cm⁻¹ from zero, the shares of the heat are 71, 8, 5, 3, 1, 1, 0, 2 and 10%. By branch, counted from the lowest at each wavevector, the first 6 carry 23, 36, 12, 2, 1 and 2%, and the other 18 together 24%.", "These are the 8 modes with the largest shares of the heat on this mesh of 1,386 wavevectors, each with its number of equivalent wavevectors, its frequency, speed and lifetime, and their joint share: branch 2 at q = (1/7, 0, −1/11), ×2, 13 cm⁻¹, 2.3 km/s, 54 ps, 6.2%; branch 2 at q = (0, 1/9, 1/11), ×4, 17 cm⁻¹, 2.3 km/s, 17 ps, 3.2%; branch 2 at q = (0, 0, 1/11), ×2, 16 cm⁻¹, 2.5 km/s, 20 ps, 2.9%; branch 1 at q = (1/7, 0, −1/11), ×2, 11 cm⁻¹, 2.3 km/s, 22 ps, 2.5%; branch 2 at q = (0, 1/9, 0), ×2, 13 cm⁻¹, 2.7 km/s, 19 ps, 2.3%; branch 1 at q = (1/7, 1/9, 0), ×4, 18 cm⁻¹, 2.3 km/s, 11 ps, 2.2%; branch 2 at q = (1/7, 1/9, 0), ×4, 22 cm⁻¹, 2.4 km/s, 11 ps, 2.1%; branch 3 at q = (0, 0, 1/11), ×2, 24 cm⁻¹, 3.9 km/s, 5.5 ps, 1.9%. The modes nearest Γ also stand for the longer waves that the mesh misses, so their shares, and those of the lowest frequencies, depend on the mesh. The four-phonon rates are sampled at random, so the lifetime and share of a mode that is scattered mostly that way can be far off.", "It would be 51% higher without four-phonon scattering, the same with one isotope of each element, and the same by relaxation times, which treat every collision as resisting the flow. Tunnelling between modes gives 37% of it, or 0.20 W/(m K), which is left out of the shares of the heat above. Our own correction for the longest sound waves, which phono3py's mesh samples poorly, gives 10% of the conductivity. In grains of 100 nm, whose walls scatter every phonon, it is 0.50 W/(m K), or 91% as much. That includes 0.20 W/(m K) of tunnelling, which was calculated again with the walls' scattering added to the modes' widths. Of the heat in those grains, tunnelling aside, half is carried below 34 cm⁻¹ and nine tenths below 404, and the lowest three branches carry 66%. With tunnelling, the conductivity within such a grain is 0.43 W/(m K) along a, 0.56 along b and 0.50 along c. Tunnelling isn't calculated again for the mean values without four-phonon scattering and with one isotope of each element, but is held at 0.20 W/(m K).", "By the fitted force constants, the lowest optical mode at Γ is 40 cm⁻¹, with 55% of its kinetic energy on Cu (41% on Cu2 and 14% on Cu1) and 45% on Se (40% on Se2); and the lowest mode of the waves that double the cell, at q = (1/2, 1/2, 1/2), is 34 cm⁻¹, with 48% of its kinetic energy on Cu (45% on Cu2) and 44% on Se (28% on Se2 and 16% on Se1). Under 40 cm⁻¹ the fit can be off by tens of cm⁻¹, and can hide a weak instability. A mode can be low because its atoms are heavy, so these shares needn't show which atom is held most loosely.", "At 300 K its phonons are strongly damped. Heat then also shifts their frequencies, which is left out, and can change the value by a third or more. The widths and the four-phonon share may be too high, and the conductivity too low, since the crystal has stiff bonds, with phonons up to 1017 cm⁻¹, and where such bonds swing, as in a molecular ion, this method can overstate four-phonon scattering.", "A separate calculation of its harmonic spectrum, by frozen waves, found no imaginary mode at its own wavevectors."]}, "run_times": {"this_property": ["Drawing of randomly displaced supercells: 1 s on 4 vCPUs (AMD EPYC).", "r²SCAN single point, 38 runs: from 9 s (40 atoms, 12 k-points) to 31 s (40 atoms, 24 k-points) on 16 vCPUs, summing to 10 min.", "r²SCAN single point, 144 runs: from 14 s (24 atoms, 12 k-points) to 51 s (40 atoms, 9 k-points) on 4 vCPUs (AMD EPYC), summing to 78 min.", "r²SCAN DFPT permittivity and Born charges with their ground state (8 atoms, 252 k-points, further k-points of its own for the field's response): 2.2 min on 16 vCPUs (AMD EPYC).", "phono3py and FourPhonon, phonon Boltzmann transport with three-phonon scattering and randomly sampled four-phonon processes, after a fit of force constants to given forces (8 atoms, 1,386 three-phonon q-points): 6.7 min on 16 vCPUs (Intel Xeon).", "Together these used 10 vCPU-hours."]}}